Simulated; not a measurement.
{"formula": "MgHfPt6", "space_group": "P4/mmm", "property": "surface energy and work function", "of": {"face": "(0 0 1)", "terminations": ["MgPt, with 2 Pt at 1.96 Å beneath it as cut", "2 Pt, with HfPt at 1.98 Å beneath it as cut"]}, "method": {"name": "r²SCAN on a slab", "program": "dft", "known_error": "In our r²SCAN tests, work functions were 0.2 eV too low on average and up to 0.7 (37 faces of 16 crystals), and five elements' mean surface energies within 21% of measurement; compounds' are untested."}, "notes": ["The surface stress is rough: in our test on one face of a metal, it went from 0.8 to 1.9 N/m with the mesh and the thickness.", "The cut breaks 25.3 Mg–Pt (2.79 Å) and 25.3 Pt–Pt (2.79 Å) bonds per nm², for the two new faces together.", "The slab's two sides differ, so its energy and stress are their means, and any pair of numbers is in the order of the terminations.", "The slab is bare and stoichiometric. A learned potential (PET-OMat) chose its cut and starting positions, from which r²SCAN relaxed it, with its middle held. A reconstruction may have been missed, and no other thickness was tried.", "The values leave out spin–orbit coupling."], "structure": {"cell": {"a": 3.979, "c": 7.882}, "sites": [["Mg", "1a", 0, 0, 0], ["Hf", "1b", 0, 0, 0.5], ["Pt", "1c", 0.5, 0.5, 0], ["Pt", "1d", 0.5, 0.5, 0.5], ["Pt", "4i", 0, 0.5, 0.2484]], "relaxed_in": "r²SCAN", "starting_structure": "a calculated one from the Alexandria database", "slab": {"atoms": 16, "thickness_A": 15.8, "surface_cell": {"a": 3.98, "b": 3.98, "gamma": 90.0}}}, "values": {"mean_surface_energy_J_per_m2": 1.97, "work_function_eV": [4.48, 4.89], "mean_tensile_surface_stress_averaged_over_directions_N_per_m": 1.3, "outer_atoms_move_out_from_slab_middle_A": [{"Mg": 0.11, "Pt": -0.09}, {"Pt": -0.07}]}, "ground_state": {"method": "r²SCAN", "program": "dft", "energy_above_hull_meV_per_atom": 0, "magnetic_order": "none"}, "run_times": {"this_property": ["The learned potential PET-OMat, first guess at the structure, which DFT may not use (8 atoms): 10 s on 4 vCPUs (AMD EPYC).", "The learned potential PET-OMat, screening and relaxations of candidate slabs, 3 runs (at most 112 atoms): from 27 s (1 face) to 2.3 min (13 faces) on 16 vCPUs, summing to 3.2 min.", "r²SCAN relaxation in a fixed cell, 3 runs (cell with vacuum): from 25 s (16 atoms, 100 k-points, 4 steps) to 80 s (40 atoms, 28 k-points, 5 steps) on 16 vCPUs (Intel Xeon), summing to 2.6 min.", "r²SCAN single point, 2 runs (cell with vacuum): 50 s (24 atoms, 98 k-points) and 2.0 min (40 atoms, 60 k-points) on 16 vCPUs (Intel Xeon).", "r²SCAN single point, 4 runs: from 37 s (8 atoms, 1,764 k-points) to 2.8 min (8 atoms, 1,740 k-points) on 4 vCPUs (Intel Xeon), summing to 5.9 min.", "Together these used 2.7 vCPU-hours.", "These runs were for 3 cuts of its faces together."]}}